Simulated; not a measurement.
{"formula": "Cd4P2I3", "space_group": "Pbca", "property": "relaxed structure and ground state", "method": {"name": "r²SCANh", "program": "dft", "in_general": "The crystal is relaxed with density functional theory in a plane-wave PAW code, using r²SCANh, a hybrid of r²SCAN with a tenth of exact exchange, with spin. DFT starts from a learned potential's guess (PET-MAD or PET-OMat) where that lies near the starting structure, and from the starting structure too where the guess goes far. A few collinear magnetic orders are tried wherever a moment survives, and the relaxation keeps the starting symmetry unless such an order lowers it. All this is at 0 K, for perfectly ordered crystals, without zero-point energy, spin–orbit coupling, a Hubbard U or long-range dispersion forces. Here r²SCAN relaxes each crystal first and searches its magnetic orders. r²SCANh then relaxes it again on a coarser k-mesh, and its energy is corrected to the usual mesh by the change that r²SCAN shows between the two. That leaves an error of about 2 meV per atom in an insulator, and up to 20 in a metal. Where both functionals give a crystal no moments and a gap of over 0.15 eV, and r²SCAN shows that the coarser mesh displaces its structure, that is corrected in the same way.", "caveats": ["Spin–orbit coupling, which is left out, may narrow this gap. In our tests on 207 iodides, pooled over methods from PBE and r²SCAN to hybrids and G₀W₀, it took 0.2 eV off the gap in the median, and up to 0.5."]}, "structure": {"cell": {"a": 12.698, "b": 13.024, "c": 12.787}, "sites": [["Cd", "8c", 0.0413, 0.2149, 0.069], ["Cd", "8c", 0.0865, 0.0601, 0.7906], ["Cd", "8c", 0.0939, 0.5167, 0.93], ["Cd", "8c", 0.2031, 0.5898, 0.575], ["P", "8c", 0.0525, 0.5468, 0.4517], ["P", "8c", 0.0958, 0.1026, 0.5971], ["I", "8c", 0.0628, 0.7439, 0.6753], ["I", "8c", 0.1827, 0.0746, 0.2467], ["I", "8c", 0.2477, 0.6789, 0.9301]], "relaxed_in": "r²SCANh", "starting_structure": "a measured one from the Crystallography Open Database", "before_relaxation": {"space_group": "Pbca", "cell": {"a": 12.654, "b": 12.89, "c": 12.725}, "sites": [["Cd", "8c", 0.041, 0.2146, 0.0735], ["Cd", "8c", 0.0881, 0.0579, 0.7902], ["Cd", "8c", 0.0947, 0.5178, 0.9304], ["Cd", "8c", 0.2032, 0.5928, 0.5745], ["P", "8c", 0.0531, 0.5476, 0.452], ["P", "8c", 0.0964, 0.102, 0.5982], ["I", "8c", 0.0631, 0.7485, 0.676], ["I", "8c", 0.1828, 0.0748, 0.247], ["I", "8c", 0.2471, 0.6812, 0.9296]]}}, "values": {"volume_Å3_per_atom": 29.37, "density_g_per_cm3": 5.61, "formation_energy_eV_per_atom": -0.488, "band_gap_eV": 2.47, "least_direct_gap_eV": 2.47, "magnetic_order": "none"}, "measured": ["Measured at an unlisted temperature: a = 12.654 Å, b = 12.890 Å and c = 12.725 Å (Rebbah et al., Acta Crystallographica B, 1980; COD 1001135). The relaxed volume is 1.9% larger. In the measured cell, the relaxed fractional coordinates put every atom within 0.06 Å of its measured place."], "notes_on_the_results": {"notes": ["Relaxed Cd₄P₂I₃: space group Pbca, 72 atoms in the primitive cell, 29.37 Å³ per atom, 5.61 g/cm³", "Neighbours: Cd1 has 2 P at 2.50 and 2.51 Å (168° apart) and 4 I at 3.25 to 3.57 Å [1 more I at 3.92 Å]. Cd2 has 2 P at 2.52 and 2.54 Å (158° apart) and 3 I (1 at 3.08, 1 at 3.16 and 1 at 3.46 Å) [1 more I at 3.87 Å]. Cd3 has 2 P at 2.64 and 2.68 Å, 2 I at 2.86 and 2.88 Å and 1 Cd at 3.01 Å [CdP₂I₂ tetrahedron, angles 92 to 115°]. Cd4 has 2 P at 2.54 and 2.57 Å (146° apart), 3 I (1 at 2.97, 1 at 3.08 and 1 at 3.58 Å) and 1 Cd at 3.47 Å [1 more I at 4.01 Å]. P1 has 1 P at 2.19 Å and 3 Cd (1 at 2.51, 1 at 2.52 and 1 at 2.54 Å). P2 has 5 Cd at 2.50 to 2.68 Å. I1 has 4 Cd at 2.97 to 3.57 Å. I2 and I3 have 4 Cd at 2.86 to 3.58 Å.", "Formation energy: −0.488 eV per atom, from hcp Cd (space group P6_3/mmc), black P (space group Cmce; measured enthalpies usually start from red P or else from white P, which lies higher) and solid I₂ (space group Cmce).", "Magnetism: no moments.", "r²SCAN had relaxed the crystal to 29.50 Å³ per atom.", "Band gap (r²SCANh): 2.47 eV, direct, at Γ. Spin–orbit coupling, which is left out, may narrow this gap. In our tests on 207 iodides, pooled over methods from PBE and r²SCAN to hybrids and G₀W₀, it took 0.2 eV off the gap in the median, and up to 0.5. On this structure r²SCAN's gap is 1.96 eV, and direct."]}, "run_times": {"this_calculation": ["The learned potential PET-MAD, first guess at the structure, which DFT may not use (72 atoms): 16 s on 4 vCPUs (AMD EPYC).", "r²SCAN single point, 4 runs (72 atoms): from 52 s to 3.8 min (both of those: 3×3×3 k-mesh) on 16 vCPUs, summing to 7.2 min.", "r²SCAN single point, 2 runs (72 atoms, 1 k-point): 41 to 63 s each on 4 vCPUs (Intel Xeon).", "r²SCAN relaxation, 3 runs (72 atoms): from 45 s (1 k-point, 7 steps) to 7.5 min (3×3×3 k-mesh, 6 steps) on 16 vCPUs, summing to 9.5 min.", "r²SCANh relaxation (72 atoms, 1 k-point, 7 steps): 2.5 min on 32 vCPUs (Intel Xeon).", "r²SCANh single point, 2 runs (72 atoms): 48 s (1 k-point) and 65 s (2 k-points) on 32 vCPUs.", "r²SCAN single point with band energies, 2 runs (72 atoms, 4 k-points): 64 s (bands at 4 k-points) and 3.8 min (bands at 39 k-points) on 16 vCPUs.", "Together these used 8.2 vCPU-hours."]}}